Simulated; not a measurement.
{"formula": "Rb3Bi2Cl9", "space_group": "P321", "property": "refractive index and optical absorption", "method": {"name": "r²SCAN+rVV10 by independent particles, moved to HSE06's gap, without excitons, local fields, phonons or spin–orbit coupling", "program": "dft", "known_error": "In our tests on 54 crystals with direct gaps over 1.2 eV, it missed the refractive index measured below the gap by 3% on average, while Abbe numbers were about a quarter too high, and absorption near the edge was often only half the measured."}, "notes": ["If p, d or f levels of Bi form a band edge, spin–orbit coupling mixes them, which can shrink the spread between polarisations.", "The onsets share the error of HSE06's gap. In our tests on 56 compounds of Tl, Pb or Bi, HSE06 without spin–orbit coupling missed the measured gap by 0.5 eV on average, and was usually too wide.", "The remaining notes are on the crystal's structure and ground state.", "Without spin–orbit coupling, the gap in r²SCAN+rVV10 of a compound of Pb, Bi or Po can be far wider than the real one, as it is in PbTe and Bi₂Te₃.", "With spin–orbit coupling a gap in r²SCAN+rVV10 is usually too narrow, so it needn't be nearer the real one than the gap without."], "caution": "Some of these results are doubtful; see the notes after them.", "structure": {"cell": {"a": 7.473, "c": 9.313}, "sites": [["Rb", "1a", 0, 0, 0], ["Rb", "2d", "1/3", "2/3", 0.3509], ["Bi", "2d", "1/3", "2/3", 0.8109], ["Cl", "3e", 0.4438, 0, 0], ["Cl", "6g", 0.1366, 0.8042, 0.6614]], "relaxed_in": "r²SCAN+rVV10", "starting_structure": "a calculated one, made by putting other elements into a structure from the Materials Project or the Crystallography Open Database and relaxing it with the learned potential PET-OMat"}, "values": {"refractive_index_at_long_wavelengths": 1.88, "electronic_permittivity": 3.52, "refractive_index_at_589_nm": 1.95, "refractive_index_at_589_nm_by_polarisation": {"across c": 1.94, "along c": 1.95}, "birefringence_at_long_wavelengths": 0.003, "birefringence_at_589_nm": 0.006, "abbe_number": 17, "onset_of_direct_absorption_at_1_per_μm_eV": 3.97, "onset_above_band_gap_eV": 0.03, "onset_of_direct_absorption_at_10_per_μm_eV": 4.24, "direct_absorption_at_589_nm_per_μm": 0, "efficiency_of_an_ideal_solar_cell_0.5_μm_thick_by_direct_absorption_percent": 0.0}, "ground_state": {"method": "r²SCAN+rVV10", "program": "dft", "energy_above_hull_meV_per_atom": 34, "magnetic_order": "none"}, "notes_on_the_results": {"notes": ["Every transition is moved up by 0.46 eV, which makes the least direct gap 3.94 eV, as in HSE06. That is also its band gap.", "The transition across r²SCAN+rVV10's least direct gap, at Γ, is allowed: its Kane energy 2|p|²/m is 2.21 eV, as a mean over polarisations (0.00 across c and 6.6 along c).", "Some polarisation reaches 1 per μm at 3.94 eV, and at 4.17 eV all of them do, a spread of 0.22 eV. By axis, it is first reached at 4.17 eV across c and 3.94 eV along c.", "Up to 11 eV, the mean ε₂, smoothed by 0.1 eV, has peaks of 4.3 at 4.6 eV, 3.3 at 5.4 eV, 5.0 at 6.3 eV and 3.8 at 9.8 eV.", "Spin–orbit coupling, which is left out, narrows the least direct gap by 0.99 eV, and may move the onsets by as much. A solar cell's efficiency could be far from this one.", "The remaining notes are on the crystal's structure and ground state.", "Another structure of this formula, one built by analogy with a form of Rb₃Bi₂Br₉, in space group P2_1/c, lies 20 meV per atom below the crystal."]}, "run_times": {"this_property": ["HSE06 single point with band energies (14 atoms, 18 k-points, bands at 3 k-points): 28 s on 16 vCPUs (Intel Xeon).", "r²SCAN+rVV10 single point with independent-particle optics (14 atoms, 36 k-points, 138 bands, k·p interpolation between the k-points): 60 s on 4 vCPUs (Intel Xeon).", "r²SCAN+rVV10 single point with independent-particle optics (14 atoms, 36 k-points, 1 k-point for the optics, 33 empty bands): 42 s on 4 vCPUs (Intel Xeon).", "Together these used 14 vCPU-minutes."]}}